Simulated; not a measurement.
{"formula": "C10H12BrNO3", "space_group": "P2_1", "property": "relaxed structure and formation energy", "method": {"name": "r²SCAN+rVV10", "program": "dft", "known_error": "On molecular and organic crystals with hydrogen in our tests, none with a Hubbard U, it put 14 formation energies 0.1 eV per atom below their measured enthalpies, and made volumes 5% too small, on average. Its competing phases and elements may have used any of our builds. Put on one zero, their energies agreed within 0.13 meV per atom in nine of ten, but about one magnetic run in fifty ended in another state."}, "notes": ["The hull is built from a list of measured and predicted phases of these elements, in the same method. Most of those were relaxed by a learned potential and then loosely by DFT, which in a few left the potential's cell as it was.", "The formation energy leaves out zero-point energy, which matters with so much hydrogen.", "The cohesive energy is relative to free atoms, and not to free molecules.", "An organic compound can lie far above the hull and still keep, since its bonds change only over high barriers.", "The groups are judged by their atoms' distances, and leave out bonds to metals.", "A label such as C1 counts that element's sites, in the structure's order.", "The formation energy is relative to graphite, H₂ molecules, O₂ molecules, N₂ molecules and solid Br₂.", "Our list of phases has no other structure of this formula, so none was compared.", "In a crystal of molecules, the gap in r²SCAN+rVV10 was typically 35 to 45% narrower than by G₀W₀ in our tests."], "values": {"formation_energy_eV_per_atom": -0.244, "energy_above_hull_meV_per_atom": 269, "cohesive_energy_eV_per_atom": 4.69, "band_gap_eV": 3.43, "gap_is_direct": false, "least_direct_gap_eV": 3.45, "density_g_per_cm3": 1.77, "volume_Å3_per_atom": 9.52, "magnetic_order": "none", "covalent_groups_of_non_metals_per_formula_unit": {"C10H12BrNO3": 1}, "dimensions_of_bonding": 0, "is_polar": true, "nearest_neighbours_Å": {"H–O": 0.98, "C–H": 1.08, "C–N": 1.32, "C–C": 1.38, "C–O": 1.41, "C–Br": 1.91}, "neighbours": {"C1": "1 N at 1.32 Å, 1 C at 1.39 Å (N–C–C 125°) and 1 Br at 1.91 Å", "C2 and C4": "1 H at 1.08 to 1.09 Å and 2 C at 1.38 to 1.39 Å (C–C–C 117 to 120°)", "C3": "2 H at 1.10 Å (108° apart), 1 O at 1.42 Å and 1 C at 1.51 Å (O–C–C 112°)", "C5, C7 and C10": "1 H at 1.10 Å, 1 O at 1.41 to 1.44 Å and 2 C at 1.50 to 1.53 Å", "C6": "1 H at 1.09 Å, 1 N at 1.34 Å and 1 C at 1.39 Å (N–C–C 123°)", "C8": "3 C (2 at 1.39 and 1 at 1.50 Å)", "C9": "2 H at 1.09 and 1.10 Å (109° apart) and 2 C at 1.52 Å (C–C–C 102°)", "H1, H3, H5, H6, H7, H8, H9, H10, H11 and H12": "1 C at 1.08 to 1.10 Å", "H2": "1 O at 0.99 Å, facing 1 N at 1.84 Å (O–H···N 169°)", "H4": "1 O at 0.98 Å, facing 1 O at 1.72 Å (O–H···O 172°)", "O1 and O2": "1 H at 0.98 to 0.99 Å and 1 C at 1.41 to 1.42 Å", "O3": "2 C at 1.43 and 1.44 Å (110° apart)", "N": "2 C at 1.32 and 1.34 Å (117° apart)", "Br": "1 C at 1.91 Å"}, "lowest_mixture_of_other_formulas": [{"formula": "C", "share_of_atoms": 0.352}, {"formula": "H2O", "space_group": "R-3", "share_of_atoms": 0.333, "formation_energy_eV_per_atom": -1.067, "structure_is_from": "the Materials Project"}, {"formula": "NH4Br", "space_group": "P-43m", "share_of_atoms": 0.222, "formation_energy_eV_per_atom": -0.6, "structure_is_from": "the Materials Project"}, {"formula": "CH4", "space_group": "I-43m", "share_of_atoms": 0.093, "formation_energy_eV_per_atom": -0.258, "structure_is_from": "the Materials Project"}], "energy_above_that_mixture_meV_per_atom": 269}, "structure": {"cell": {"a": 7.563, "b": 7.032, "c": 9.741, "beta": 97.09}, "sites": [["C", "2a", 0.039, 0, 0.4575], ["C", "2a", 0.0512, 0.0414, 0.5978], ["C", "2a", 0.2137, 0.7601, 0.046], ["C", "2a", 0.2193, 0.0367, 0.6723], ["C", "2a", 0.2752, 0.4053, 0.1058], ["C", "2a", 0.336, 0.9434, 0.4661], ["C", "2a", 0.3472, 0.6081, 0.0976], ["C", "2a", 0.3659, 0.9883, 0.6056], ["C", "2a", 0.4138, 0.3201, 0.2153], ["C", "2a", 0.4498, 0.4836, 0.3178], ["H", "2a", 0.0645, 0.5819, 0.354], ["H", "2a", 0.1238, 0.8456, 0.2183], ["H", "2a", 0.1442, 0.4096, 0.1436], ["H", "2a", 0.1426, 0.3073, 0.9358], ["H", "2a", 0.1511, 0.7199, 0.9427], ["H", "2a", 0.2372, 0.0746, 0.7812], ["H", "2a", 0.2822, 0.8965, 0.0376], ["H", "2a", 0.3693, 0.1911, 0.2624], ["H", "2a", 0.3539, 0.48, 0.3936], ["H", "2a", 0.444, 0.9, 0.4093], ["H", "2a", 0.454, 0.606, 0.0306], ["H", "2a", 0.4666, 0.7877, 0.8332], ["O", "2a", 0.0762, 0.7795, 0.1322], ["O", "2a", 0.2664, 0.306, 0.9799], ["O", "2a", 0.4198, 0.6549, 0.2364], ["N", "2a", 0.1741, 0.9495, 0.3921], ["Br", "2a", 0.1861, 0.5202, 0.6537]], "relaxed_in": "r²SCAN+rVV10", "before_relaxation": {"source": "a measured one from the Crystallography Open Database", "space_group": "P2_1", "cell": {"a": 7.686, "b": 7.242, "c": 9.924, "beta": 98.31}, "sites": [["C", "2a", 0.0467, 0, 0.4592], ["C", "2a", 0.0616, 0.0401, 0.5948], ["C", "2a", 0.2169, 0.7542, 0.0492], ["C", "2a", 0.2287, 0.0342, 0.6682], ["C", "2a", 0.2724, 0.4074, 0.1074], ["C", "2a", 0.3361, 0.9416, 0.4699], ["C", "2a", 0.3424, 0.6013, 0.1029], ["C", "2a", 0.3702, 0.9863, 0.6052], ["C", "2a", 0.4056, 0.325, 0.2204], ["C", "2a", 0.4443, 0.4846, 0.3184], ["H", "2a", 0.0361, 0.57, 0.3642], ["H", "2a", 0.116, 0.8273, 0.2016], ["H", "2a", 0.1555, 0.4095, 0.1359], ["H", "2a", 0.1631, 0.3013, 0.9486], ["H", "2a", 0.1666, 0.727, 0.956], ["H", "2a", 0.2454, 0.0627, 0.7606], ["H", "2a", 0.2808, 0.8698, 0.0495], ["H", "2a", 0.3559, 0.2213, 0.2636], ["H", "2a", 0.3604, 0.4829, 0.3839], ["H", "2a", 0.4305, 0.9044, 0.4274], ["H", "2a", 0.4375, 0.5992, 0.047], ["H", "2a", 0.489, 0.7849, 0.8144], ["O", "2a", 0.0787, 0.7729, 0.1308], ["O", "2a", 0.2656, 0.3109, 0.9846], ["O", "2a", 0.4178, 0.6476, 0.2377], ["N", "2a", 0.1762, 0.9472, 0.3936], ["Br", "2a", 0.1773, 0.518, 0.6513]]}}, "measured": ["Measured at an unlisted temperature: a = 7.686 Å, b = 7.242 Å, c = 9.924 Å and β = 98.31° (Neidle et al., Acta Crystallographica C, 1996; COD 2004466). The relaxed volume is 6.0% smaller. In the measured cell, the relaxed fractional coordinates put every atom but H within 0.10 Å of its measured place, and every H within 0.28 Å. A measured place of H is often rough, above all where it was found with X-rays, which hardly see H and put it too near the atom that it is bonded to."], "notes_on_the_results": {"notes": ["DFT reaches this structure both by itself and after a learned potential has taken the relaxation's first steps. No distortion of lower symmetry was looked for, except any that an order of spins or orbitals brings, so the crystal may be unstable against one.", "Its volume ends 6% smaller than in the measured structure from which it began. The calculation leaves out thermal and zero-point expansion.", "The strongest bonds, judged by their lengths, form separate C₁₀H₁₂O₃NBr groups, and the shortest contact between those is H–O at 1.72 Å. Between atoms other than H it is O–O at 2.69 Å.", "No moments survive from a start with parallel spins.", "The band gap is indirect, from a point near k = (0.31, 0, −0.01) to the zone-boundary point k = (0, 0, 0.5). The least direct gap lies at the zone-boundary point k = (0, 0, 0.5). Here k is in the reciprocal axes of the conventional cell."]}, "run_times": {"relaxation_and_ground_state": ["The learned potential PET-MAD, first guess at the structure, which DFT may not use (54 atoms): 48 s on 4 vCPUs (AMD EPYC).", "r²SCAN+rVV10 single point, 2 runs (54 atoms, 18 k-points, spin-polarised): 11 to 15 s each on 16 vCPUs (AMD EPYC).", "r²SCAN+rVV10 relaxation, 4 runs (54 atoms): from 18 s (72 k-points, 2 steps) to 36 s (18 k-points, 15 steps) on 16 vCPUs (AMD EPYC), summing to 97 s.", "r²SCAN+rVV10 single point with band energies, 2 runs (54 atoms, 24 k-points): 15 s (bands at 21 k-points) and 35 s (bands at 71 k-points) on 16 vCPUs (AMD EPYC).", "Together these used 49 vCPU-minutes."]}}